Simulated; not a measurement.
{"formula": "Ca3CoScO6", "space_group": "R-3c", "property": "relaxed structure and formation energy", "method": {"name": "r²SCAN+U (U = 2.3 eV on Co)", "program": "dft", "known_error": "On oxides and halides with a U in our tests, it missed measured formation enthalpies by 0.03 eV per atom and volumes by 1% on average. Its competing phases and elements may have used any of our builds. Put on one zero, their energies agreed within 0.13 meV per atom in nine of ten, but about one magnetic run in fifty ended in another state."}, "notes": ["A learned potential took the relaxation's first steps, and DFT finished it. No distortion of lower symmetry was looked for, except any that an order of spins or orbitals brings, so the crystal may be unstable against one.", "The hull is built from a list of measured and predicted phases of these elements, in the same method. Most of those were relaxed by a learned potential and then loosely by DFT, which in a few left the potential's cell as it was.", "The energies of the metals with a U, and of O₂, F₂ and Cl₂, each have a shift that is fitted to measured formation enthalpies.", "The formation energy is relative to fcc Ca, Co's fitted energy, hcp Sc (ferromagnetic in r²SCAN, unlike the real metal; the moments lower that metal by about 40 meV per Sc atom) and O₂'s fitted energy.", "Our list of phases has no other structure of this formula, so none was compared.", "In a compound of low-spin Fe, Co or Ni without moments, the gap in r²SCAN+U can be too wide as well as too narrow."], "structure": {"cell": {"a": 9.146, "c": 10.512}, "sites": [["Ca", "18e", 0.3683, 0, 0.25], ["Co", "6b", 0, 0, 0], ["Sc", "6a", 0, 0, 0.25], ["O", "36f", 0.0233, 0.178, 0.3881]], "relaxed_in": "r²SCAN+U (U = 2.3 eV on Co)", "before_relaxation": {"source": "a calculated one from the Materials Project", "space_group": "R-3c", "cell": {"a": 9.238, "c": 10.591}, "sites": [["Ca", "18e", 0.3684, 0, 0.25], ["Co", "6b", 0, 0, 0], ["Sc", "6a", 0, 0, 0.25], ["O", "36f", 0.0238, 0.1783, 0.3879]]}}, "values": {"formation_energy_eV_per_atom": -3.005, "energy_above_hull_meV_per_atom": 0, "band_gap_eV": 3.24, "gap_is_direct": false, "least_direct_gap_eV": 3.25, "density_g_per_cm3": 4.19, "volume_Å3_per_atom": 11.54, "magnetic_order": "none", "dimensions_of_bonding": 3, "is_polar": false, "nearest_neighbours_Å": {"Co–O": 1.93, "Sc–O": 2.11, "Ca–O": 2.36}, "neighbours": {"Ca": "8 O at 2.36 to 2.57 Å", "Co": "6 O at 1.93 Å [CoO₆ octahedron, angles 87 to 93°]", "Sc": "6 O at 2.11 Å [ScO₆ trigonal prism]", "O": "1 Co at 1.93 Å, 1 Sc at 2.11 Å and 4 Ca at 2.36 to 2.57 Å"}, "shortest_distances_of_other_pairs_Å": {"Co–Sc": 2.63, "Ca–Co": 3.03, "Ca–Sc": 3.37, "Ca–Ca": 3.39}, "lowest_mixture_of_other_formulas": [{"formula": "CaO", "space_group": "Fm-3m", "share_of_atoms": 0.364, "formation_energy_eV_per_atom": -3.293, "structure_is_from": "the Materials Project"}, {"formula": "CaSc2O4", "space_group": "Pnma", "share_of_atoms": 0.318, "formation_energy_eV_per_atom": -3.776, "structure_is_from": "the Materials Project"}, {"formula": "CaCo2O4", "space_group": "Pmmn", "share_of_atoms": 0.318, "formation_energy_eV_per_atom": -1.879, "structure_is_from": "the Materials Project"}], "energy_above_that_mixture_meV_per_atom": -8}, "notes_on_the_results": {"notes": ["Through its 8 O, Ca shares faces with 4 Ca and 2 Co, edges with 4 Ca and 3 Sc, and corners with 4 Ca, 2 Co and 2 Sc. Through its 6 O, Co shares faces with 6 Ca and 2 Sc, and corners with 6 Ca. Through its 6 O, Sc shares faces with 2 Co, edges with 9 Ca, and corners with 6 Ca.", "The relaxed crystal is itself among the listed phases, one from the Materials Project, and the Materials Project or the COD lists a sample in its space group.", "This is the lowest state found from six collinear starts. With the two compared states relaxed and with the full k-points, this state lies 889 meV per Co below parallel spins. Of the final runs with clear moments, the lowest is antiferromagnetic, with moments of up to 3.0 μB, and lies 879 meV per Co above the ground state.", "Occupations of the d shells' natural orbitals, out of 1 for each spin, with U = 2.3 eV on Co: Co, 0.99 × 2, 0.98, 0.35 × 2 in both spins.", "A run that starts from free atoms' orbitals, with high parallel spins, ends instead in another insulating state with moments of 3.0 μB. That lies 107 meV per atom above the lowest state that a search of the orbitals finds, with both on a starting guess that a learned potential had relaxed and DFT hadn't.", "The band gap is indirect, from Γ to a point near k = (0.4, 0, 0.57). The least direct gap lies at Γ. Here k is in the reciprocal axes of the conventional cell."]}, "run_times": {"relaxation_and_ground_state": ["r²SCAN+U single point, 6 runs (22 atoms): from 8 s (3×3×3 k-mesh, light settings) to 23 s (175 k-points) on 4 vCPUs (AMD EPYC), summing to 1.9 min.", "r²SCAN+U single point, 7 runs (spin-polarised): from 9 s (22 atoms, 100 k-points, light settings) to 2.3 min (44 atoms, 40 k-points, light settings) on 16 vCPUs (AMD EPYC), summing to 5.9 min.", "r²SCAN+U search for the lowest filling of the orbitals, 2 runs (22 atoms, 3×3×3 k-mesh, spin-polarised, light settings): 2.9 to 11 min each on 4 vCPUs (AMD EPYC).", "r²SCAN+U relaxation, 3 runs: from 8 s (22 atoms, 54 k-points, 5 steps) to 36 s (44 atoms, 20 k-points, spin-polarised, 6 steps) on 16 vCPUs (AMD EPYC), summing to 65 s.", "r²SCAN+U single point with band energies, 2 runs (22 atoms, 175 k-points): 10 s (bands at 26 k-points) and 12 s (bands at 36 k-points) on 16 vCPUs (AMD EPYC).", "Together these used 3.0 vCPU-hours."]}}